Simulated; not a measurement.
{"formula": "Ba2PrInSe5", "space_group": "Cmc2_1", "property": "band gap under pressure", "method": {"name": "r²SCAN+rVV10, from cells of slightly less and more volume with the shape and atoms relaxed, at 0 K", "program": "our DFT code", "known_error": "In our tests of r²SCAN on nine mostly stiff crystals without moments, the gap's dE/d ln V was on average 1.0 eV from the measured one and its dE/dP 7 meV per GPa, though a soft crystal's error per GPa can be many times that; none of those tests used our PAW files with 4f in the core."}, "notes": ["With 4f held in the core, the band edges are those of the other electrons, and the real crystal may have a 4f level between them.", "The remaining notes are on the crystal's structure and ground state.", "Pr is calculated as trivalent, with its 4f electrons held in the core, so their moment and levels are left out. Its PAW file is pslibrary's, regenerated with an added f projector that was set by agreement with VASP.", "The gap in r²SCAN+rVV10 is typically 20 to 30% too narrow, by our tests."], "caution": "Some of these results are doubtful; see the notes after them.", "structure": {"cell": {"a": 4.341, "b": 19.041, "c": 13.333}, "sites": [["Ba", "4a", 0, 0.1152, 0], ["Ba", "4a", 0, 0.1295, 0.3667], ["Pr", "4a", 0, 0.2112, 0.6645], ["In", "4a", 0, 0.4493, 0.2454], ["Se", "4a", 0, 0.0462, 0.6336], ["Se", "4a", 0, 0.2906, 0.0166], ["Se", "4a", 0, 0.3162, 0.3185], ["Se", "4a", 0, 0.3611, 0.6811], ["Se", "4a", 0, 0.4946, 0.9174]], "relaxed_in": "r²SCAN+rVV10", "starting_structure": "a calculated one from the Open Quantum Materials Database"}, "values": {"gap_slope_with_pressure_meV_per_GPa": -17.0, "gap_slope_with_log_volume_eV": 0.65, "least_direct_gap_slope_with_log_volume_eV": 0.65, "hydrostatic_bulk_modulus_GPa": 38.1}, "ground_state": {"method": "r²SCAN+rVV10", "program": "our DFT code", "energy_above_hull_meV_per_atom": 0, "band_gap_eV": 1.45, "magnetic_order_without_4f_moments": "none"}, "notes_on_the_results": {"notes": ["With 2% less and more volume (steps of 0.02 in ln V), and the shape and atoms relaxed, the pressure changes by +0.79 and −0.73 GPa, which is a bulk modulus of 38.1 GPa. Each 1% of volume changes a by 0.18%, b by 0.49% and c by 0.33%.", "The r²SCAN+rVV10 gap changes by −12 meV when squeezed and by +14 meV when stretched, so dE/d ln V is 0.65 eV and dE/dP is −17.0 meV per GPa.", "The gap stays direct, so the least direct gap has nearly the same slope.", "A slope of under 1 eV in the volume is within the method's error, so even its sign is unsure."]}, "run_times": {"this_property": ["Our DFT code, r²SCAN+rVV10 relaxation in a fixed cell, 6 runs (18 atoms, 80 k-points): from 22 s (3 steps) to 65 s (5 steps) on 16 vCPUs (AMD EPYC), summing to 4.3 min.", "Our DFT code, r²SCAN+rVV10 single point with band energies, 3 runs (18 atoms, 20 k-points, bands at 21 k-points): 15 to 16 s each on 16 vCPUs (AMD EPYC), summing to 47 s.", "Together these used 81 vCPU-minutes."]}}